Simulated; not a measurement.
{"formula": "La2NiRh3Sn4", "space_group": "P-4m2", "property": "Mössbauer parameters", "of": {"nucleus": "119Sn"}, "method": {"name": "r²SCAN", "program": "dft", "known_error": "In our tests its isomer shifts missed 27 measured ones by 0.12 mm/s on average, and its splittings were typically a quarter off, and too large for tin(II)."}, "notes": ["The parameters are for atoms at rest. Velocities are for the γ ray of 23.87 keV. The splitting has the sign of eQVzz, for the excited level's tabulated quadrupole moment Q of −132 mb (Stone, IAEA, INDC(NDS)-0833, 2021). A site's number counts its element's sites in the structure's order.", "The isomer shift is against CaSnO₃ or SnO₂, from the density at the nucleus by a straight line that is fitted to the measured shifts of 27 sites. How well it ranks similar crystals hasn't been tested.", "Spin–orbit coupling is left out, which can move the gradients at and beside Sn. In our tests it moved some heavy elements' by next to nothing, and Bi's in Bi₂Se₃ by over half."], "values": {"sites": {"Sn1": {"isomer_shift_mm_per_s": 1.67, "quadrupole_splitting_mm_per_s": 0.71, "Vzz_1e21_V_per_m2": -8.54, "asymmetry": 0, "Vzz_axis": "along c"}, "Sn2": {"isomer_shift_mm_per_s": 1.67, "quadrupole_splitting_mm_per_s": 0.68, "Vzz_1e21_V_per_m2": -8.2, "asymmetry": 0, "Vzz_axis": "along c"}, "Sn3": {"isomer_shift_mm_per_s": 1.66, "quadrupole_splitting_mm_per_s": -0.35, "Vzz_1e21_V_per_m2": 3.95, "asymmetry": 0.59, "Vzz_axis": "at right angles to c"}}, "mean_isomer_shift_mm_per_s": 1.67}, "structure": {"cell": {"a": 4.576, "c": 10.339}, "sites": [["La", "2g", 0, 0.5, 0.2426], ["Ni", "1a", 0, 0, 0], ["Rh", "1b", 0.5, 0.5, 0], ["Rh", "2g", 0, 0.5, 0.6301], ["Sn", "1c", 0.5, 0.5, 0.5], ["Sn", "1d", 0, 0, 0.5], ["Sn", "2g", 0, 0.5, 0.8805]], "relaxed_in": "r²SCAN", "starting_structure": "a calculated one from the Alexandria database"}, "ground_state": {"method": "r²SCAN", "program": "dft", "energy_above_hull_meV_per_atom": 35, "magnetic_order": "none"}, "notes_on_the_results": {"notes": ["By Löwdin's projections, Sn1's valence shell holds 1.33 s and 2.71 p electrons, of which the p orbital along the axis of Vzz holds 1.00 electrons, and the two across it 0.86 each on average; Sn2's valence shell holds 1.33 s and 2.71 p electrons, of which the p orbital along the axis of Vzz holds 1.00 electrons, and the two across it 0.86 each on average; Sn3's valence shell holds 1.37 s and 2.91 p electrons, of which the p orbital along the axis of Vzz holds 1.00 electrons, and the two across it 0.96 each on average. These counts move charge from anions to cations, so they compare only between sites with like neighbours, and to about 0.03 electron. In our tests an imbalance of under 0.2 electron followed the gradient poorly. In a few test crystals an s electron was worth about +3.6 mm/s of shift, and a p electron −0.4."]}, "run_times": {"this_property": ["r²SCAN single point with electric field gradients (10 atoms, 1,800 k-points): 34 s on 16 vCPUs (AMD EPYC).", "r²SCAN single point with electric field gradients (10 atoms, 864 k-points): 59 s on 4 vCPUs (AMD EPYC).", "r²SCAN single point (10 atoms, 512 k-points): 56 s on 4 vCPUs (AMD EPYC).", "Together these used 17 vCPU-minutes."]}}